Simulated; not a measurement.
{"formula": "C10H12N2O4S", "space_group": "P-1", "property": "effective masses", "method": {"name": "r²SCAN+rVV10 without spin–orbit coupling or phonons, as the bare bands' conductivity masses, averaged over each edge's carriers at 300 K", "program": "The DFT code and BoltzTraP2 26.3.1"}, "notes": ["A carrier's mass is the harmonic mean over directions.", "The distance to the next band is the least at one k-point, among the states within 0.1 eV of the edge.", "Values are capped at 50 mₑ. A heavier mass is only rough, and the interpolation's noise can make it far too light.", "Coordinates of k are in the reciprocal axes of the conventional cell.", "The remaining notes are on the crystal's structure and ground state.", "In a crystal of molecules, the gap in r²SCAN+rVV10 was typically 35 to 45% narrower than by G₀W₀ in our tests."], "caution": "Some of these results are doubtful; see the notes after them.", "structure": {"cell": {"a": 7.758, "b": 8.437, "c": 8.907, "alpha": 94.19, "beta": 112.04, "gamma": 91.54}, "sites": [["C", "2i", 0.1103, 0.2162, 0.4535], ["C", "2i", 0.1718, 0.3552, 0.8431], ["C", "2i", 0.2213, 1.0023, 0.9844], ["C", "2i", 0.2402, 0.4752, 0.3476], ["C", "2i", 0.2743, 0.5329, 0.0785], ["C", "2i", 0.2816, 0.5753, 0.2429], ["C", "2i", 0.3401, 0.6694, 0.5634], ["C", "2i", 0.3448, 0.7331, 0.3085], ["C", "2i", 0.3704, 0.858, 0.2068], ["C", "2i", 0.3737, 0.7821, 0.4663], ["H", "2i", 0.028, 0.2983, 0.4946], ["H", "2i", 0.0341, 0.1003, 0.4125], ["H", "2i", 0.0732, 0.2526, 0.796], ["H", "2i", 0.08, 0.0071, 0.8968], ["H", "2i", 0.1231, 0.4528, 0.7671], ["H", "2i", 0.244, 0.2035, 0.5511], ["H", "2i", 0.2706, 0.1187, 0.0505], ["H", "2i", 0.3103, 0.3261, 0.8496], ["H", "2i", 0.3143, 0.9621, 0.9256], ["H", "2i", 0.3485, 0.6379, 0.7949], ["H", "2i", 0.4173, 0.9038, 0.5167], ["H", "2i", 0.4243, 0.8246, 0.7648], ["O", "2i", 0.1756, 0.398, 0.0042], ["O", "2i", 0.209, 0.8892, 0.094], ["O", "2i", 0.3534, 0.6153, 0.0133], ["O", "2i", 0.4825, 0.0682, 0.766], ["N", "2i", 0.2704, 0.5208, 0.502], ["N", "2i", 0.3753, 0.7117, 0.7205], ["S", "2i", 0.1385, 0.2816, 0.276]], "relaxed_in": "r²SCAN+rVV10", "starting_structure": "a measured one from the Crystallography Open Database"}, "values": {"electron_mass_mₑ": 2.7, "electron_masses_by_direction_mₑ": {"at 6° from the normal to the ab plane": 1.2, "at 5° from a": 3.7, "at 3° from the normal to the ac plane": 18}, "electron_density_of_states_mass_mₑ": 3.0, "effective_density_of_conduction_states_at_300_K_per_cm3": 1.3e+20, "conduction_bottom_at": "Γ", "distance_to_the_next_conduction_band_eV": 0.17, "hole_mass_mₑ": 8.8, "hole_masses_by_direction_mₑ": {"at 4° from a": 3.3, "at 3° from the normal to the ab plane": 35, "along b": "over 50"}, "hole_density_of_states_mass_mₑ": 9.0, "effective_density_of_valence_states_at_300_K_per_cm3": 6.8e+20, "valence_top_at": "zone-boundary point k = (0.5, 0, 0)", "distance_to_the_next_valence_band_eV": 0.11}, "ground_state": {"method": "r²SCAN+rVV10", "program": "dft", "energy_above_hull_meV_per_atom": 210, "magnetic_order": "none"}, "notes_on_the_results": {"notes": ["Holes, whose edge lies at the zone-boundary point k = (0.5, 0, 0): 3.32 mₑ at 4° from a, 34.6 at 3° from the normal to the ab plane and 100 along b, with a harmonic mean of 8.82. Their density-of-states mass, with all bands and valleys, is 9.05 mₑ. At the edge's own wavevector, the next band lies 0.29 eV lower. Among the states within 0.1 eV of the edge, that vertical distance falls to about 0.11 eV.", "The remaining notes are on the crystal's structure and ground state.", "Its volume ends 8% smaller than in the measured structure from which it began. The calculation leaves out thermal and zero-point expansion."], "on_the_method": {"known_error": "We have no test on crystals of molecules or on bands as narrow as its holes', whose masses depend strongly on the functional, and whose real carriers often hop as small polarons."}}, "run_times": {"this_property": ["r²SCAN+rVV10 single point with band energies, 5 runs (58 atoms, 3×3×3 k-mesh): from 18 s (bands at 61 k-points) to 40 s (bands at 320 k-points) on 16 vCPUs (AMD EPYC), summing to 2.5 min.", "BoltzTraP2, band interpolation and Boltzmann transport (58 atoms, 4 bands, 511 irreducible k-points): 6 s on 4 vCPUs (AMD EPYC).", "Together these used 40 vCPU-minutes."]}}